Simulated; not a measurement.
{"property": "hyperfine couplings of a paramagnetic defect, as ESR and ENDOR would see them", "host": "wurtzite GaN", "formula": "GaN", "defect": "an interstitial N", "symbol": "N_i", "charge": 1, "spin_S": "1", "method": "Every coupling is calculated by DFT, and not measured, in the plane-wave PAW program VASP 6.6.1 (a patched build), with the tensors as in Szász, Hornos, Marsman and Gali (Phys. Rev. B 88, 075202). Each is under its method's name: the screened hybrid HSE06; DD-PBE0, an unscreened hybrid with a share of 1/ε∞ = 0.184 of exact exchange (with ε∞ from r²SCAN in our DFT code); the meta-GGA r²SCAN; or the GGA PBEsol. With less exact exchange a trapped carrier tends to spread further. The cell has 156 sites, on r²SCAN's lattice from our DFT code, with the Γ point alone, a cutoff of 405 eV and the PAW files Ga_d_GW and N. The starting structure and the spin came from an earlier search over sites, shapes and spins, in r²SCAN and HSE06 in our DFT code. HSE06 relaxed it at that spin, aiming at forces under 0.05 eV/Å. Each method was then made self-consistent at that one structure and spin, from HSE06's orbitals. To show the one k-point's error, which is probably smaller in the hybrids, PBEsol was also run on a 2×2×2 Monkhorst–Pack mesh. The contact term includes VASP's perturbative term for the core's polarisation at N, which VASP finds with a GGA's potential in every method. It leaves out the frozen core's polarisation at Ga. The calculation is scalar-relativistic, with no spin–orbit coupling, and so has no g shift and no orbital term. It has no vibrations either. Nuclear spins, moments and abundances are from EasySpin's table, after Stone (IAEA INDC(NDS)-0658 and 0650).", "lab_check": "For nuclei other than transition-metal guests' own, the method passed its check against 73 measured couplings of 45 centres: HSE06's median error in a coupling's size was 7%, with 65 within 30%. DD-PBE0's was 7%, r²SCAN's 10% and PBEsol's 19%. HSE06's median error in 16 measured quadrupole couplings' sizes was 8%, and 58 of 71 centres had the point group of their source's model. Signs weren't checked, and many of the measured values were read from abstracts or from others' tables. Another 8 measured centres have no finished calculation.", "known_error": "In tests in HSE06 on a few centres, the largest coupling of the atom with the most spin changed by up to 7% in a cell twice as large (5 centres, in SiC, AlN, Si₃N₄ and HfO₂), by up to 3% with a higher cutoff and finer grids (9 centres), and by under 1% when relaxed further (10). In the first two of those tests, weaker couplings changed by up to 11% and 6%. All of those were at the Γ point. For five more centres in smaller cells of InGaZnO₄, In₂O₃ and ZnO, three of them at a mean-value point, the higher cutoff and finer grids changed none by over 4%. In narrower gaps the spin reaches further, and the errors are larger: for Se⁺ in Si, in PBEsol, 512 sites on a mesh changed the nearest Si's coupling by about 20%, and a weaker one by over a factor of two. Each PAW file was tested on a few small radicals or free ions, against all-electron X2C in PySCF in the same functional, with the coupling's operator by our own code. Each isotope below has VASP's error in a for the worst test with s-like spin, and for the worst with pure p or d spin, whose a comes from polarisation alone, where there was such a test. Those errors are percentages of the all-electron HSE06 value, and a positive one lies on the side away from zero. With p or d spin, much of r²SCAN's and PBEsol's difference from HSE06 in a is this error in the core's treatment, so b and the atoms' spins compare the functionals more fairly. The field gradients weren't tested in that way. Quadrupole couplings of B, Zn, Ga, Ge and In may be somewhat off. Searching 61 defects again, with three times the random moves, found a lower state at 7 of their 183 stable charges (4%).", "definitions": "Couplings are for H = S·A·I, with the state's whole spin S, and include the sign of the isotope's magnetic moment. The isotropic part a is the contact term. The axial part b is half of the dipolar principal value of largest size, so an axial tensor has a + 2b along its axis and a − b across it. At g = 2, 28.0 MHz splits a line by 1 mT. Vzz is the electric field gradient's principal value of largest size, and η is |Vxx − Vyy|/|Vzz|. In the methods other than HSE06, b and Vzz are from the principal values whose axes lie nearest to HSE06's. An atom's spin is the net spin, in electrons, of all the space that is nearer to it than to any other atom, so a vacancy's is shared among its neighbours. The parts by angular momentum are those within its PAW sphere, which misses much of a diffuse orbital and can take in some of a neighbour's. Places are in Å from the defect's middle. They and the axes are in the Cartesian frame of the primitive cell below. A small v is a vacancy.", "structure_in_HSE06": {"in_words": "One N lies 0.64 Å from a 4-fold site of N, with 1 N at 1.26 Å and 2 Ga at 1.96 Å. Of the host's other atoms, these have drawn apart: Ga–N from 1.95 to 2.69 Å and Ga–N from 1.95 to 2.69 Å.", "atoms_as_element_x_y_z_spin": ["N -0.45 0.26 0.36 0.80", "N 0.45 -0.26 -0.36 0.82", "Ga -1.87 -1.02 0.79 0.03", "Ga -0.05 2.13 0.79 0.03", "Ga 0.08 -0.05 -2.28 0.04", "Ga 1.88 -1.08 0.69 0.03"]}, "spin_on_all_atoms_by_element": {"HSE06": {"Ga": 0.15, "N": 1.85}, "DD-PBE0": {"Ga": 0.16, "N": 1.84}, "r²SCAN": {"Ga": 0.16, "N": 1.84}, "PBEsol": {"Ga": 0.2, "N": 1.8}, "PBEsol on the mesh": {"Ga": 0.2, "N": 1.8}}, "isotopes": {"¹⁴N": {"I": "1", "γ/2π_MHz/T": 3.078, "Q_barn": 0.02044, "natural_abundance_percent": 99.632, "tests_on_radicals": {"with s-like spin": {"all_electron_a_in_HSE06_MHz": 127, "VASP's_error_percent": {"HSE06": 2, "r²SCAN": 13, "PBEsol": 5}}, "with pure p spin": {"all_electron_a_in_HSE06_MHz": 26.2, "VASP's_error_percent": {"HSE06": 6, "r²SCAN": 67, "PBEsol": 22}}, "VASP's_error_in_b_in_HSE06_percent": 3}}, "⁶⁹Ga": {"I": "3/2", "γ/2π_MHz/T": 10.248, "Q_barn": 0.171, "natural_abundance_percent": 60.108, "tests_on_radicals": {"with s-like spin": {"all_electron_a_in_HSE06_MHz": 1783, "VASP's_error_percent": {"HSE06": -1, "r²SCAN": -3, "PBEsol": 0}}, "with pure p spin": {"all_electron_a_in_HSE06_MHz": -310, "VASP's_error_percent": {"HSE06": 22, "r²SCAN": 31, "PBEsol": 5}}, "VASP's_error_in_b_in_HSE06_percent": -2}}}, "about_the_shells": "No symmetry was imposed on the runs. The approximate point group has those of the crystal's operations that keep the nearby atoms within 0.07 Å (0.2 Å in a flexible network, if its bonds match), and the main spins and their couplings within 15%, in HSE06 or on a mesh if one was run. Spins and tensors are averaged over it, since the supercell and its k-point often have less symmetry than the defect. Where they split like nuclei by more than that, the group found is too low. A shell is the nuclei of one element that lie about as far from the defect's middle and whose principal values match within about 5% of the largest, by symmetry or by chance. Its values are their mean, and its place, neighbours and axis are those of one of them. Only the defect's own atoms, those with the most spin and the most strongly coupled are given, and none that lies nearly as close to the defect's image in the next cell. The values are for one frozen structure, whose spin can be gathered on fewer atoms than ESR finds. A real centre that hops or tunnels between like distortions shows their average, and one on another of the host's sites may differ.", "approximate_point_group": "Cs", "shells": [{"nucleus": "¹⁴N", "count": 2, "role": "the defect's own and the one with the most spin in HSE06", "place_Å": "-0.45 0.26 0.36", "neighbours": "1 N at 1.26 Å and 2 Ga at 1.96 Å", "spin_on_each_atom": {"HSE06": 0.807, "DD-PBE0": 0.795, "r²SCAN": 0.788, "PBEsol": 0.743, "PBEsol on the mesh": 0.743}, "spin_in_its_sphere_in_HSE06": {"s": 0.018, "p": 0.542}, "isotropic_a_MHz": {"HSE06": 12.1, "DD-PBE0": 10.4, "r²SCAN": 23.3, "PBEsol": 6.96, "PBEsol on the mesh": 6.87}, "core's_part_of_a_in_HSE06_MHz": -22.1, "axial_b_MHz": {"HSE06": 12.8, "DD-PBE0": 12.4, "r²SCAN": 12.6, "PBEsol": 10.8, "PBEsol on the mesh": 10.8}, "principal_values_in_HSE06_MHz": [37.8, -10.7, 9.29], "axis_of_b_in_HSE06": "0.49 -0.28 0.82", "quadrupole_coupling_eQVzz/h_MHz": {"HSE06": 0.6, "DD-PBE0": 0.62, "r²SCAN": 0.72, "PBEsol": 0.64, "PBEsol on the mesh": 0.62}, "η_in_HSE06": 0.46}, {"nucleus": "⁶⁹Ga", "count": 1, "place_Å": "1.88 -1.08 0.69", "from_the_nearest_atom_with_the_most_spin_Å": 1.96, "neighbours": "4 N at 1.90 to 1.96 Å", "spin_on_each_atom": {"HSE06": 0.033, "DD-PBE0": 0.034, "r²SCAN": 0.034, "PBEsol": 0.039, "PBEsol on the mesh": 0.04}, "spin_in_its_sphere_in_HSE06": {"s": 0.006, "p": 0.026, "d": 0.012}, "isotropic_a_MHz": {"HSE06": 50.5, "DD-PBE0": 53.0, "r²SCAN": 60.3, "PBEsol": 66.2, "PBEsol on the mesh": 67.8}, "axial_b_MHz": {"HSE06": 11.5, "DD-PBE0": 11.8, "r²SCAN": 11.6, "PBEsol": 12.5, "PBEsol on the mesh": 12.5}, "principal_values_in_HSE06_MHz": [73.6, 39.3, 38.8], "axis_of_b_in_HSE06": "0.79 -0.46 0.41", "quadrupole_coupling_eQVzz/h_MHz": {"HSE06": 44.2, "DD-PBE0": 43.8, "r²SCAN": 42.4, "PBEsol": 41.6, "PBEsol on the mesh": 41.6}, "η_in_HSE06": 0.26}, {"nucleus": "⁶⁹Ga", "count": 3, "place_Å": "-0.05 2.13 0.79", "from_the_nearest_atom_with_the_most_spin_Å": 1.96, "neighbours": "4 N at 1.90 to 1.96 Å", "spin_on_each_atom": {"HSE06": 0.033, "DD-PBE0": 0.034, "r²SCAN": 0.033, "PBEsol": 0.039, "PBEsol on the mesh": 0.039}, "spin_in_its_sphere_in_HSE06": {"s": 0.005, "p": 0.024, "d": 0.014}, "isotropic_a_MHz": {"HSE06": 46.5, "DD-PBE0": 48.7, "r²SCAN": 55.1, "PBEsol": 61.3, "PBEsol on the mesh": 62.9}, "axial_b_MHz": {"HSE06": 10.7, "DD-PBE0": 11.0, "r²SCAN": 10.7, "PBEsol": 11.6, "PBEsol on the mesh": 11.6}, "principal_values_in_HSE06_MHz": [67.9, 35.9, 35.5], "axis_of_b_in_HSE06": "0.08 0.95 0.30", "quadrupole_coupling_eQVzz/h_MHz": {"HSE06": 46.6, "DD-PBE0": 46.2, "r²SCAN": 45.0, "PBEsol": 44.2, "PBEsol on the mesh": 44.2}, "η_in_HSE06": 0.17}, {"nucleus": "⁶⁹Ga", "count": 1, "place_Å": "0.00 0.00 3.22", "from_the_nearest_atom_with_the_most_spin_Å": 2.91, "neighbours": "4 N at 1.96 Å", "spin_on_each_atom": {"HSE06": 0.002, "DD-PBE0": 0.002, "r²SCAN": 0.001, "PBEsol": 0.004, "PBEsol on the mesh": 0.004}, "spin_in_its_sphere_in_HSE06": {"s": -0.001, "p": -0.001, "d": 0.001}, "isotropic_a_MHz": {"HSE06": -8.88, "DD-PBE0": -8.55, "r²SCAN": -8.28, "PBEsol": -6.82, "PBEsol on the mesh": -7.25}, "axial_b_MHz": {"HSE06": 0.66, "DD-PBE0": 0.66, "r²SCAN": 0.66, "PBEsol": 0.73, "PBEsol on the mesh": 0.74}, "principal_values_in_HSE06_MHz": [-9.6, -9.48, -7.57], "axis_of_b_in_HSE06": "-0.19 0.11 0.98", "quadrupole_coupling_eQVzz/h_MHz": {"HSE06": 2.43, "DD-PBE0": 2.43, "r²SCAN": 2.35, "PBEsol": 2.36, "PBEsol on the mesh": 2.38}, "η_in_HSE06": 0.82}, {"nucleus": "⁶⁹Ga", "count": 2, "place_Å": "4.87 -0.94 0.65", "from_the_nearest_atom_with_the_most_spin_Å": 4.58, "neighbours": "4 N at 1.92 to 1.95 Å", "spin_on_each_atom": {"HSE06": 0.003, "DD-PBE0": 0.003, "r²SCAN": 0.004, "PBEsol": 0.004, "PBEsol on the mesh": 0.005}, "spin_in_its_sphere_in_HSE06": {"s": 0.001, "p": 0.002, "d": 0.001}, "isotropic_a_MHz": {"HSE06": 6.27, "DD-PBE0": 6.96, "r²SCAN": 8.03, "PBEsol": 10.2, "PBEsol on the mesh": 9.68}, "axial_b_MHz": {"HSE06": 0.86, "DD-PBE0": 0.92, "r²SCAN": 1.01, "PBEsol": 1.16, "PBEsol on the mesh": 1.18}, "principal_values_in_HSE06_MHz": [7.99, 5.51, 5.31], "axis_of_b_in_HSE06": "0.77 -0.52 0.38", "quadrupole_coupling_eQVzz/h_MHz": {"HSE06": -6.86, "DD-PBE0": -6.8, "r²SCAN": -6.69, "PBEsol": -6.54, "PBEsol on the mesh": -6.57}, "η_in_HSE06": 0.32}, {"nucleus": "⁶⁹Ga", "count": 2, "place_Å": "-1.61 4.66 0.65", "from_the_nearest_atom_with_the_most_spin_Å": 4.56, "neighbours": "4 N at 1.92 to 1.95 Å", "spin_on_each_atom": {"HSE06": 0.003, "DD-PBE0": 0.003, "r²SCAN": 0.004, "PBEsol": 0.004, "PBEsol on the mesh": 0.005}, "spin_in_its_sphere_in_HSE06": {"s": 0.001, "p": 0.002, "d": 0.001}, "isotropic_a_MHz": {"HSE06": 5.43, "DD-PBE0": 6.07, "r²SCAN": 6.98, "PBEsol": 8.97, "PBEsol on the mesh": 9.53}, "axial_b_MHz": {"HSE06": 0.87, "DD-PBE0": 0.93, "r²SCAN": 1.02, "PBEsol": 1.19, "PBEsol on the mesh": 1.18}, "principal_values_in_HSE06_MHz": [7.17, 4.66, 4.47], "axis_of_b_in_HSE06": "0.09 0.92 0.38", "quadrupole_coupling_eQVzz/h_MHz": {"HSE06": -7.16, "DD-PBE0": -7.1, "r²SCAN": -7.02, "PBEsol": -6.86, "PBEsol on the mesh": -6.82}, "η_in_HSE06": 0.24}, {"nucleus": "¹⁴N", "count": 4, "place_Å": "0.01 1.88 2.68", "from_the_nearest_atom_with_the_most_spin_Å": 2.87, "neighbours": "4 Ga at 1.91 to 1.96 Å", "spin_on_each_atom": {"HSE06": 0.03, "DD-PBE0": 0.031, "r²SCAN": 0.034, "PBEsol": 0.037, "PBEsol on the mesh": 0.037}, "spin_in_its_sphere_in_HSE06": {"s": 0.003, "p": 0.021}, "isotropic_a_MHz": {"HSE06": 3.42, "DD-PBE0": 3.46, "r²SCAN": 4.03, "PBEsol": 3.75, "PBEsol on the mesh": 3.76}, "core's_part_of_a_in_HSE06_MHz": -0.74, "axial_b_MHz": {"HSE06": 0.89, "DD-PBE0": 0.92, "r²SCAN": 0.98, "PBEsol": 1.02, "PBEsol on the mesh": 1.01}, "principal_values_in_HSE06_MHz": [5.2, 2.55, 2.52], "axis_of_b_in_HSE06": "0.04 0.56 0.82", "quadrupole_coupling_eQVzz/h_MHz": {"HSE06": 0.49, "DD-PBE0": 0.48, "r²SCAN": 0.47, "PBEsol": 0.44, "PBEsol on the mesh": 0.44}, "η_in_HSE06": 0.87}, {"nucleus": "¹⁴N", "count": 2, "place_Å": "-1.64 2.83 0.02", "from_the_nearest_atom_with_the_most_spin_Å": 2.85, "neighbours": "4 Ga at 1.90 to 1.96 Å", "spin_on_each_atom": {"HSE06": 0.029, "DD-PBE0": 0.03, "r²SCAN": 0.032, "PBEsol": 0.036, "PBEsol on the mesh": 0.036}, "spin_in_its_sphere_in_HSE06": {"s": 0.003, "p": 0.019}, "isotropic_a_MHz": {"HSE06": 3.33, "DD-PBE0": 3.37, "r²SCAN": 3.89, "PBEsol": 3.62, "PBEsol on the mesh": 3.75}, "core's_part_of_a_in_HSE06_MHz": -0.69, "axial_b_MHz": {"HSE06": 0.84, "DD-PBE0": 0.87, "r²SCAN": 0.93, "PBEsol": 0.97, "PBEsol on the mesh": 0.97}, "principal_values_in_HSE06_MHz": [5.02, 2.5, 2.48], "axis_of_b_in_HSE06": "-0.53 0.85 -0.05", "quadrupole_coupling_eQVzz/h_MHz": {"HSE06": -0.54, "DD-PBE0": -0.53, "r²SCAN": -0.53, "PBEsol": -0.47, "PBEsol on the mesh": -0.47}, "η_in_HSE06": 0.99}], "zero_field_splitting": {"about": "It's for H = D(Sz² − S(S+1)/3) + E(Sx² − Sy²), and has only the electrons' magnetic dipole interaction, in one spin-polarised determinant. That leaves out spin–orbit coupling, which matters beside heavier atoms, or where two spins share one atom or a diatomic. It isn't corrected for spin contamination, which can change it by tens of per cent. A D or an E under about 150 MHz can be wholly the supercell's, and where E is near D/3, D's sign means little. Unless symmetry makes it zero, a small E beside a large D is rough, and is given only as a bound. It missed its check against 8 measured centres in diamond, SiC and h-BN: HSE06's median error in D's size was 42%, with 6 too large, and PBEsol's was 23%.", "D_MHz": {"HSE06": 17468, "DD-PBE0": 16934, "r²SCAN": 17597, "PBEsol": 14385}, "size_of_E_MHz": {"HSE06": "under 190", "DD-PBE0": "under 180", "r²SCAN": "under 190", "PBEsol": "under 160"}, "axis_in_HSE06": "0.71 -0.41 -0.57"}, "agreement_between_methods": {"about": "Each is against HSE06. The overlap is 1 − Σ|s − s′|/Σ(|s| + |s′|) over all atoms, and is 1 where their spins are the same. The counts and the mean are over the shells above that have a principal value of 5 MHz or more in HSE06, and the mean is of the changes' sizes, in the principal value whose axis lies nearest to that of HSE06's largest.", "DD-PBE0": {"overlap_of_the_atoms'_spins": 0.99, "shells_with_the_same_sign_of_a": "8 of 8", "same_strongest_shell": true, "mean_change_in_the_largest_principal_value_percent": 5}, "r²SCAN": {"overlap_of_the_atoms'_spins": 0.98, "shells_with_the_same_sign_of_a": "8 of 8", "same_strongest_shell": true, "mean_change_in_the_largest_principal_value_percent": 18}, "PBEsol": {"overlap_of_the_atoms'_spins": 0.94, "shells_with_the_same_sign_of_a": "8 of 8", "same_strongest_shell": true, "mean_change_in_the_largest_principal_value_percent": 29}}, "host_crystal": {"space_group": "P6_3mc", "primitive_cell_Å": ["3.1839 0.0000 0.0000", "-1.5920 2.7574 0.0000", "0.0000 0.0000 5.1846"], "supercell_matrix": [[3, -1, 1], [-2, -3, 2], [1, -2, -2]], "nearest_image_Å": 12.6}, "run_times": ["a rough start in PBEsol or PBEsol+U, an HSE06 relaxation, and the couplings in HSE06 and then in the three other methods, and in PBEsol on a mesh, in VASP (157 atoms): 8,646 s on 32 vCPUs (Intel Xeon)."]}